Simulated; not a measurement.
{"formula": "Na[B(OH)3][B3O3F2(OH)2]", "space_group": "P-1", "property": "electric field gradients and quadrupole couplings", "method": {"name": "r²SCAN", "program": "dft", "known_error": "In our tests on 74 crystals, 83 quadrupole couplings of various elements lay typically 10% from the measured ones, and within 25% four times in five, though small ones can be far off."}, "notes": ["The gradients are for atoms at rest. Vzz is the tensor's principal value of largest size. A coupling is the size of eQVzz/h, for the isotope's tabulated quadrupole moment Q (Stone, IAEA, INDC(NDS)-0833, 2021). A site's number counts its element's sites in the structure's order.", "Our tests had no ²H. Where water or a CH₃, NH₃ or NH₄ group turns, a measured coupling is an average, and can be far smaller.", "The remaining notes are on the crystal's structure and ground state.", "The gap in r²SCAN is typically 20 to 30% too narrow, by our tests."], "caution": "Some of these results are doubtful; see the notes after them.", "values": {"sites": {"Na": {"Vzz_1e21_V_per_m2": -0.54, "asymmetry": 0.87, "isotope": "23Na", "quadrupole_coupling_size_MHz": 1.37, "highest_NQR_line_MHz": 0.766}, "H1": {"Vzz_1e21_V_per_m2": 3.05, "asymmetry": 0.11, "isotope": "2H", "quadrupole_coupling_size_MHz": 0.211, "highest_NQR_line_MHz": 0.163}, "H2": {"Vzz_1e21_V_per_m2": 3.52, "asymmetry": 0.11, "isotope": "2H", "quadrupole_coupling_size_MHz": 0.243, "highest_NQR_line_MHz": 0.189}, "H3": {"Vzz_1e21_V_per_m2": 3.19, "asymmetry": 0.12, "isotope": "2H", "quadrupole_coupling_size_MHz": 0.221, "highest_NQR_line_MHz": 0.172}, "H4": {"Vzz_1e21_V_per_m2": 3.14, "asymmetry": 0.12, "isotope": "2H", "quadrupole_coupling_size_MHz": 0.217, "highest_NQR_line_MHz": 0.169}, "H5": {"Vzz_1e21_V_per_m2": 3.24, "asymmetry": 0.09, "isotope": "2H", "quadrupole_coupling_size_MHz": 0.224, "highest_NQR_line_MHz": 0.173}, "B1": {"Vzz_1e21_V_per_m2": 2.52, "asymmetry": 0.26, "Vzz_axis": "at 89° to its shortest bond (to O)", "isotope": "11B", "quadrupole_coupling_size_MHz": 2.47, "highest_NQR_line_MHz": 1.25}, "B2": {"Vzz_1e21_V_per_m2": 2.47, "asymmetry": 0.41, "Vzz_axis": "at 90° to its shortest bond (to O)", "isotope": "11B", "quadrupole_coupling_size_MHz": 2.42, "highest_NQR_line_MHz": 1.24}, "B3": {"Vzz_1e21_V_per_m2": 2.47, "asymmetry": 0.1, "Vzz_axis": "along a", "isotope": "11B", "quadrupole_coupling_size_MHz": 2.42, "highest_NQR_line_MHz": 1.21}, "B4": {"Vzz_1e21_V_per_m2": 0.42, "asymmetry": 0.4, "Vzz_axis": "at 43° to its shortest bond (to F)", "isotope": "11B", "quadrupole_coupling_size_MHz": 0.415, "highest_NQR_line_MHz": 0.213}, "O1": {"Vzz_1e21_V_per_m2": 9.84, "asymmetry": 0.35, "isotope": "17O", "quadrupole_coupling_size_MHz": 6.09, "highest_NQR_line_MHz": 1.78}, "O2": {"Vzz_1e21_V_per_m2": 7.96, "asymmetry": 0.13, "isotope": "17O", "quadrupole_coupling_size_MHz": 4.93, "highest_NQR_line_MHz": 1.47}, "O3": {"Vzz_1e21_V_per_m2": 10.1, "asymmetry": 0.43, "isotope": "17O", "quadrupole_coupling_size_MHz": 6.23, "highest_NQR_line_MHz": 1.81}, "O4": {"Vzz_1e21_V_per_m2": 10.5, "asymmetry": 0.47, "isotope": "17O", "quadrupole_coupling_size_MHz": 6.53, "highest_NQR_line_MHz": 1.88}, "O5": {"Vzz_1e21_V_per_m2": 9.88, "asymmetry": 0.57, "isotope": "17O", "quadrupole_coupling_size_MHz": 6.11, "highest_NQR_line_MHz": 1.74}, "O6": {"Vzz_1e21_V_per_m2": 8.58, "asymmetry": 0.23, "isotope": "17O", "quadrupole_coupling_size_MHz": 5.31, "highest_NQR_line_MHz": 1.58}, "O7": {"Vzz_1e21_V_per_m2": 10.3, "asymmetry": 0.52, "isotope": "17O", "quadrupole_coupling_size_MHz": 6.4, "highest_NQR_line_MHz": 1.83}, "O8": {"Vzz_1e21_V_per_m2": 8.26, "asymmetry": 0.32, "isotope": "17O", "quadrupole_coupling_size_MHz": 5.11, "highest_NQR_line_MHz": 1.5}, "F1": {"Vzz_1e21_V_per_m2": 14.3, "asymmetry": 0.09}, "F2": {"Vzz_1e21_V_per_m2": 14.6, "asymmetry": 0.06}}}, "structure": {"cell": {"a": 6.695, "b": 8.006, "c": 8.204, "alpha": 114.42, "beta": 92.39, "gamma": 91.92}, "sites": [["Na", "2i", 0.238, 0.3736, 0.4227], ["H", "2i", 0.2347, 0.9846, 0.1888], ["H", "2i", 0.2301, 0.3764, 0.0976], ["H", "2i", 0.2363, 0.3726, 0.7681], ["H", "2i", 0.2655, 0.6841, 0.9243], ["H", "2i", 0.2703, 0.8477, 0.3804], ["B", "2i", 0.2424, 0.0317, 0.9729], ["B", "2i", 0.2438, 0.1174, 0.7232], ["B", "2i", 0.2553, 0.629, 0.1382], ["B", "2i", 0.271, 0.7915, 0.6684], ["O", "2i", 0.2147, 0.0846, 0.1499], ["O", "2i", 0.2278, 0.1639, 0.9059], ["O", "2i", 0.2396, 0.253, 0.6645], ["O", "2i", 0.2408, 0.4958, 0.2006], ["O", "2i", 0.2534, 0.5789, 0.9569], ["O", "2i", 0.2608, 0.9385, 0.6092], ["O", "2i", 0.2716, 0.8124, 0.2505], ["O", "2i", 0.2846, 0.8574, 0.8624], ["F", "2i", 0.1001, 0.6674, 0.5982], ["F", "2i", 0.4347, 0.6837, 0.5961]], "relaxed_in": "r²SCAN", "starting_structure": "a calculated one from the Open Quantum Materials Database"}, "ground_state": {"method": "r²SCAN", "program": "dft", "energy_above_hull_meV_per_atom": 0, "magnetic_order": "none"}, "notes_on_the_results": {"notes": ["By Löwdin's projections, B1's p orbital along the axis of Vzz holds 0.52 electrons, and the two across it 0.60 each on average; B2's p orbital along the axis of Vzz holds 0.52 electrons, and the two across it 0.60 each on average; B3's p orbital along the axis of Vzz holds 0.53 electrons, and the two across it 0.59 each on average. These counts move charge from anions to cations, so they compare only between sites with like neighbours, and to about 0.03 electron. In our tests an imbalance of under 0.2 electron followed the gradient poorly.", "Where the asymmetry is near 1, Vzz's sign and axis say little."]}, "run_times": {"this_property": ["r²SCAN single point with electric field gradients (40 atoms, 120 k-points): 28 s on 16 vCPUs (Intel Xeon).", "r²SCAN single point (40 atoms, 120 k-points): 46 s on 16 vCPUs (Intel Xeon).", "Together these used 20 vCPU-minutes."]}}